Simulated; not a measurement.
{"formula": "AuSc5Se4", "space_group": "I4/m", "property": "orbital make-up of the electronic states", "method": {"name": "r²SCAN, with Löwdin's projections of the states", "program": "our DFT code", "known_error": "In our tests on 61 crystals, our DFT code and VASP agreed within 0.05 eV on a centre and 1 point on a share nine times in ten, but another choice of orbitals often changes a share by 10 to 60% of itself, and typically moves a centre by 0.1 eV, or by 0.3 for an early metal's d and 0.7 for a metal's p."}, "notes": ["Our DFT code projects the states on free atoms' orbitals, made orthogonal by Löwdin's method, and our own script averages over energy, so counts and shares are approximate.", "A shell's centre is the mean energy of the middle 80% of its filled states, over all its element's atoms, and its marks are the means around their 10% and 90% points. Its count includes its share of the bonds, so a formally empty shell has one too.", "Energies are from the Fermi level, and states are counted down to −12 eV, or −17 for Sc 3d and Se 4p. A shell may have gaps between its marks, so its centre is a mean and needn't be a level. Weight in a distant band can pull a mark far out, and the centre too.", "Densities of states are of both spins, and are converged to about 5%, except beside narrow peaks and in dips. Those at the Fermi level are averaged over about 0.1 eV, so beside a steep edge they take in its tail.", "The rest of the states lies in shells that aren't named, such as most elements' outer s, or in no orbital, as between the atoms. Most metals' empty p shells aren't projected on, so their neighbours' counts and shares take in part of that weight.", "The d shell of Sc is wide enough to take in part of the neighbours' states, so its weight in the filled states and at the Fermi level can be too high.", "These states are calculated without spin–orbit coupling, which would split Au 5d and Se 4p."], "structure": {"cell": {"a": 8.67, "c": 5.519}, "sites": [["Au", "2a", 0, 0, 0], ["Sc", "2b", 0, 0, 0.5], ["Sc", "8h", 0.099, 0.2953, 0], ["Se", "8h", 0.1971, 0.5968, 0]], "relaxed_in": "r²SCAN", "starting_structure": "a calculated one from the Alexandria database"}, "values": {"filled_shells": {"Au 5d": {"electrons_per_atom": 9.5, "centre_eV": -5.34, "lower_mark_eV": -5.8, "upper_mark_eV": -4.4}, "Sc 3d": {"electrons_per_atom": 1.9, "centre_eV": -2.76, "lower_mark_eV": -7.7, "upper_mark_eV": -0.3}, "Se 4p": {"electrons_per_atom": 4.8, "centre_eV": -4.86, "lower_mark_eV": -6.3, "upper_mark_eV": -3.7}}, "states_at_the_fermi_level_per_eV_per_atom": 0.31, "mean_states_per_eV_per_atom_in_ranges_from_the_fermi_level": {"−1.5 to 0 eV": 0.4, "−0.3 to 0 eV": 0.4, "0 to 0.3 eV": 0.41, "0 to 1.5 eV": 0.8}, "shares_at_the_fermi_level_percent": {"Sc 3d": 77, "Se 4p": 5, "Au 5d": 1, "the rest": 17}, "states_at_the_fermi_level_per_eV_per_atom_of_its_element": {"Au 5d": 0.035, "Sc 3d": 0.48, "Se 4p": 0.037}}, "ground_state": {"method": "r²SCAN", "program": "our DFT code", "energy_above_hull_meV_per_atom": 22, "magnetic_order": "none"}, "notes_on_the_results": {"notes": ["Within 1.5 eV of the Fermi level the density of states, per eV and atom and averaged over about 0.1 eV, is highest (1.64) at the upper end of that range. Unaveraged, it is under 0.002, as in a gap or a very light band, from about −3.28 to −1.03 eV."]}, "run_times": {"this_property": ["Our DFT code, r²SCAN single point with density of states (10 atoms, 8×8×8 k-mesh, 14×14×14 k-mesh for the density of states): 30 s on 16 vCPUs (AMD EPYC)."]}}